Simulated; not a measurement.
{"formula": "KTlTeO3", "space_group": "P-3", "property": "effective masses", "method": {"name": "r²SCAN without spin–orbit coupling or phonons, as the bare bands' conductivity masses, averaged over each edge's carriers at 300 K", "program": "The DFT code and BoltzTraP2 26.3.1", "known_error": "In our tests against HSE06 with spin–orbit coupling, r²SCAN's mean masses were 8% off for the electrons of 12 semiconductors and 13% off for the holes of nine, which were mostly too light."}, "notes": ["A carrier's mass is the harmonic mean over directions.", "The distance to the next band is the least at one k-point, among the states within 0.1 eV of the edge.", "Spin–orbit coupling on its heavy atoms can change the masses markedly.", "The remaining notes are on the crystal's structure and ground state.", "The gap in r²SCAN is typically 20 to 30% too narrow, by our tests."], "values": {"electron_mass_mₑ": 0.94, "electron_masses_by_direction_mₑ": {"in the ab plane": 1.0, "along c": 0.8}, "electron_density_of_states_mass_mₑ": 1.5, "effective_density_of_conduction_states_at_300_K_per_cm3": 4.6e+19, "conduction_bottom_at": "K", "distance_to_the_next_conduction_band_eV": 0.63, "hole_mass_mₑ": 1.5, "hole_masses_by_direction_mₑ": {"in the ab plane": 5.6, "along c": 0.6}, "hole_density_of_states_mass_mₑ": 2.8, "effective_density_of_valence_states_at_300_K_per_cm3": 1.2e+20, "valence_top_at": "Γ", "distance_to_the_next_valence_band_eV": 0.46}, "structure": {"cell": {"a": 6.31, "c": 7.227}, "sites": [["K", "1a", 0, 0, 0], ["K", "1b", 0, 0, 0.5], ["Tl", "2d", "1/3", "2/3", 0.1295], ["Te", "2d", "1/3", "2/3", 0.6425], ["O", "6g", 0.1156, 0.3739, 0.7588]], "relaxed_in": "r²SCAN", "starting_structure": "a calculated one, made by putting other elements into a structure from the Materials Project or the Crystallography Open Database and relaxing it with the learned potential PET-OMat"}, "ground_state": {"method": "r²SCAN", "program": "dft", "energy_above_hull_meV_per_atom": 26, "magnetic_order": "none"}, "run_times": {"this_property": ["r²SCAN single point with band energies (12 atoms, 4×4×4 k-mesh, bands at 52 k-points): 16 s on 4 vCPUs (Intel Xeon).", "r²SCAN single point with band energies, 4 runs (12 atoms, 4×4×4 k-mesh): from 5 s (bands at 252 k-points) to 25 s (bands at 320 k-points) on 16 vCPUs, summing to 57 s.", "BoltzTraP2, band interpolation and Boltzmann transport (12 atoms, 3 bands, 532 irreducible k-points): 5 s on 4 vCPUs (AMD EPYC).", "Together these used 17 vCPU-minutes."]}}